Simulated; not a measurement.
{"formula": "RhAuBi2", "space_group": "P-3m1", "property": "Bader charges", "method": {"name": "r²SCAN, with Bader's analysis of the density", "program": "our DFT code", "known_error": "In our tests on over 100 crystals, our DFT code's and VASP's mean charges of an element differed by 0.01 e in the median, and by about 0.3 e at most, in perchlorates, where our DFT code's match a calculation with all the electrons."}, "notes": ["A Bader charge is not an oxidation state: in a salt it's usually smaller, and in an alloy it also counts how the atoms share the space.", "Our own script averages the atoms' charges, and gives any maximum of the density on a bond between two like atoms of a non-metal or metalloid to those atoms.", "Electrons between the atoms, as in an electride, count as an atom's unless the density has a maximum there.", "The values leave out spin–orbit coupling."], "values": {"mean_charges_e": {"Rh": -0.49, "Au": -0.5, "Bi": 0.5}, "mean_basin_volumes_Å3": {"Rh": 19.2, "Au": 24.1, "Bi": 25.3}}, "structure": {"cell": {"a": 4.4, "c": 5.595}, "sites": [["Rh", "1a", 0, 0, 0], ["Au", "1b", 0, 0, 0.5], ["Bi", "2d", "1/3", "2/3", 0.2161]], "relaxed_in": "r²SCAN", "starting_structure": "a calculated one from the Open Quantum Materials Database"}, "ground_state": {"method": "r²SCAN", "program": "our DFT code", "energy_above_hull_meV_per_atom": 54, "magnetic_order": "none"}, "run_times": {"this_property": ["Our DFT code, r²SCAN single point with Bader charges (4 atoms, 2,304 k-points): 21 s on 4 vCPUs (AMD EPYC)."]}}